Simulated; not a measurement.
{"formula": "Sc6FeRu5", "space_group": "Immm", "property": "electric field gradients and quadrupole couplings", "method": {"name": "r²SCAN", "program": "dft", "known_error": "In our tests on 74 crystals, none a known magnet or with a U, 83 quadrupole couplings lay typically 10% from the measured ones, but small ones can be far off, and in four salts with nearly degenerate d orbitals Fe's Mössbauer splittings were mostly 1.6 to 3 times too large."}, "notes": ["The gradients are for atoms at rest. Vzz is the tensor's principal value of largest size. A coupling is the size of eQVzz/h, for the isotope's tabulated quadrupole moment Q (Stone, IAEA, INDC(NDS)-0833, 2021). A site's number counts its element's sites in the structure's order.", "The gradients are those of the magnetic state, whose order, uneven filling of the orbitals or slight distortion can give a site a gradient or an asymmetry that the structure's symmetry forbids. Where it makes a site's atoms differ, the largest is given. An NQR line leaves out the hyperfine field of that order, which would split it.", "The remaining notes are on the crystal's structure and ground state.", "r²SCAN puts the magnetic metals Cr, Fe and Co too low in energy beside many of their compounds, so one that has been made can seem unstable, most of all where that element is among its competing phases.", "r²SCAN can give a metal moments that are too large, or that the real one lacks, and can choose the wrong order."], "caution": "Some of these results are doubtful; see the notes after them.", "values": {"sites": {"Sc1": {"Vzz_1e21_V_per_m2": -0.46, "asymmetry": 0.83, "Vzz_axis": "along c", "isotope": "45Sc", "quadrupole_coupling_size_MHz": 2.46, "highest_NQR_line_MHz": 0.488}, "Sc2": {"Vzz_1e21_V_per_m2": 0.98, "asymmetry": 0.09, "Vzz_axis": "along its bonds to Fe and Ru", "isotope": "45Sc", "quadrupole_coupling_size_MHz": 5.24, "highest_NQR_line_MHz": 1.12}, "Fe": {"Vzz_1e21_V_per_m2": 8.13, "asymmetry": 0.01}, "Ru1": {"Vzz_1e21_V_per_m2": -2.65, "asymmetry": 0.88, "isotope": "101Ru", "quadrupole_coupling_size_MHz": 29.5, "highest_NQR_line_MHz": 7.96}, "Ru2": {"Vzz_1e21_V_per_m2": -1.08, "asymmetry": 0.13, "isotope": "101Ru", "quadrupole_coupling_size_MHz": 12.0, "highest_NQR_line_MHz": 3.6}, "Ru3": {"Vzz_1e21_V_per_m2": 0.4, "asymmetry": 0.58, "isotope": "101Ru", "quadrupole_coupling_size_MHz": 4.48, "highest_NQR_line_MHz": 1.27}}}, "structure": {"cell": {"a": 4.488, "b": 6.458, "c": 13.613}, "sites": [["Sc", "4g", 0, 0.26, 0], ["Sc", "8l", 0, 0.245, 0.33], ["Fe", "2b", 0, 0.5, 0.5], ["Ru", "2c", 0.5, 0.5, 0], ["Ru", "4i", 0, 0, 0.1611], ["Ru", "4j", 0.5, 0, 0.3322]], "relaxed_in": "r²SCAN", "starting_structure": "a calculated one from the Alexandria database"}, "ground_state": {"method": "r²SCAN", "program": "dft", "energy_above_hull_meV_per_atom": 33, "magnetic_order": "antiferromagnetic"}, "notes_on_the_results": {"notes": ["At Fe, Ru1, Ru2 and Ru3, a coarser mesh of k-points may change the gradient by up to a quarter, or by 0.04 × 10²¹ V/m² where it is small.", "Where the asymmetry is near 1, Vzz's sign and axis say little."]}, "run_times": {"this_property": ["r²SCAN single point with electric field gradients, 2 runs (24 atoms, spin-polarised): 59 s (240 k-points) and 73 s (480 k-points) on 16 vCPUs (AMD EPYC)."]}}